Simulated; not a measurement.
{"formula": "Y4C2Sb", "space_group": "Cmcm", "property": "a calculation that gave no result", "of": {"calculation": "magnetocrystalline anisotropy", "settings": {"functional": "r2SCAN", "self-consistent": false}}, "method": {"name": "magnetocrystalline anisotropy, for the crystal as relaxed in r²SCAN", "program": "dft"}, "notes": ["The remaining notes are on the crystal's structure and ground state.", "r²SCAN can give a metal moments that are too large, or that the real one lacks, and can choose the wrong order."], "caution": "The crystal's structure or ground state is in some doubt; see the notes after the results.", "structure": {"cell": {"a": 3.848, "b": 12.315, "c": 12.808}, "sites": [["Y", "4a", 0, 0, 0], ["Y", "4c", 0, 0.4207, 0.25], ["Y", "8f", 0, 0.2614, 0.6029], ["C", "8f", 0, 0.3638, 0.0587], ["Sb", "4c", 0, 0.1105, 0.25]], "relaxed_in": "r²SCAN", "starting_structure": "a calculated one from the Alexandria database"}, "ground_state": {"method": "r²SCAN", "program": "dft", "energy_above_hull_meV_per_atom": 9, "magnetic_order": "ferromagnetic", "kind_of_order_is_decided_in_this_method": false}, "notes_on_the_results": {"notes": ["The anisotropy is not settled, since the spins' response to spin–orbit coupling could not be solved.", "The remaining notes are on the crystal's structure and ground state.", "The magnetic order is undecided, since a rougher run with opposed spins, which are slight within the atomic spheres, ended near or below parallel spins and wasn't followed up."]}, "run_times": {"this_calculation": ["r²SCAN single point with force-theorem magnetic anisotropy, stopped by an error (14 atoms, 180 k-points, spin-polarised): 59 s on 16 vCPUs (AMD EPYC)."]}}